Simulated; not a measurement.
{"formula": "Zr2NbPt", "space_group": "P4/mmm", "property": "plasma frequency and Fermi velocity", "method": {"name": "r²SCAN", "program": "The DFT code and BoltzTraP2 26.3.1", "known_error": "In our tests on 28 metals, its plasma frequencies missed the measured ones by 13% in the median and were mostly too high, most of all in the magnets Fe and FeSn, at 1.7 and 2.6 times the measured."}, "notes": ["BoltzTraP2 interpolated the bands from 612 irreducible k-points. The sums over the Fermi surface are at 300 K, without spin–orbit coupling. The plasma frequency is Drude's, unscreened. All electrons are taken to have one mean free path λ, which isn't calculated. Correlations that make electrons heavier are left out."], "structure": {"cell": {"a": 4.687, "c": 3.457}, "sites": [["Zr", "2e", 0, 0.5, 0.5], ["Nb", "1a", 0, 0, 0], ["Pt", "1c", 0.5, 0.5, 0]], "relaxed_in": "r²SCAN", "starting_structure": "a calculated one from the Alexandria database"}, "values": {"plasma_frequency_eV": 5.41, "rms_fermi_velocity_1e5_m_per_s": 4.97, "resistivity_times_mean_free_path_1e-16_ohm_m2": 9.41, "lowest_plasma_frequency_eV": 4.86, "highest_plasma_frequency_eV": 6.36, "resistivity_times_mean_free_path_along_best_axis_1e-16_ohm_m2": 7.05, "resistivity_times_mean_free_path_along_worst_axis_1e-16_ohm_m2": 11.3}, "ground_state": {"method": "r²SCAN", "program": "dft", "energy_above_hull_meV_per_atom": 94, "magnetic_order": "none"}, "notes_on_the_results": {"notes": ["The plasma frequency is 4.86 eV in the ab plane and 6.36 along c, with a root mean square of 5.41. On their own k-mesh, these sums have 0.86 states per eV and atom at the Fermi level.", "The resistivity times λ is 11.3 × 10⁻¹⁶ Ω m² in the ab plane and 7.05 along c, with a harmonic mean of 9.41."]}, "run_times": {"this_property": ["r²SCAN single point with band energies, 5 runs (4 atoms, 588 k-points): from 7 s (bands at 100 k-points) to 31 s (bands at 612 k-points) on 4 vCPUs (Intel Xeon), summing to 92 s.", "BoltzTraP2, band interpolation and Boltzmann transport, 3 runs (4 atoms): from 8 s (5 bands, 100 irreducible k-points) to 11 s (6 bands, 612 irreducible k-points) on 4 vCPUs (Intel Xeon), summing to 27 s.", "Together these used 7.9 vCPU-minutes."]}}